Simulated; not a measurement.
{"formula": "Ba5(BO3)3Cl", "space_group": "C222_1", "property": "electric field gradients and quadrupole couplings", "method": {"name": "r²SCAN", "program": "dft", "known_error": "In our tests on 74 crystals, 83 quadrupole couplings of various elements lay typically 10% from the measured ones, and within 25% four times in five, though small ones can be far off."}, "notes": ["The gradients are for atoms at rest. Vzz is the tensor's principal value of largest size. A coupling is the size of eQVzz/h, for the isotope's tabulated quadrupole moment Q (Stone, IAEA, INDC(NDS)-0833, 2021). A site's number counts its element's sites in the structure's order.", "The remaining notes are on the crystal's structure and ground state.", "The gap in r²SCAN is typically 20 to 30% too narrow, by our tests."], "caution": "Some of these results are doubtful; see the notes after them.", "structure": {"cell": {"a": 10.491, "b": 14.918, "c": 7.914}, "sites": [["Ba", "4a", 0.2392, 0, 0], ["Ba", "4b", 0, 0.3631, 0.25], ["Ba", "4b", 0, 0.6411, 0.25], ["Ba", "8c", 0.1349, 0.1297, 0.5575], ["B", "4a", 0.6267, 0, 0], ["B", "8c", 0.1945, 0.2095, 0.9692], ["O", "4a", 0.4938, 0, 0], ["O", "8c", 0.1208, 0.1492, 0.8804], ["O", "8c", 0.1433, 0.2917, 0.0142], ["O", "8c", 0.1796, 0.3117, 0.5098], ["O", "8c", 0.1901, 0.4992, 0.8471], ["Cl", "4b", 0, 0.0471, 0.25]], "relaxed_in": "r²SCAN", "starting_structure": "a calculated one from the Materials Project"}, "values": {"sites": {"Ba1": {"Vzz_1e21_V_per_m2": -8.78, "asymmetry": 1.0, "isotope": "137Ba", "quadrupole_coupling_size_MHz": 50.1, "highest_NQR_line_MHz": 28.9}, "Ba2": {"Vzz_1e21_V_per_m2": -14.2, "asymmetry": 0.13, "isotope": "137Ba", "quadrupole_coupling_size_MHz": 81.2, "highest_NQR_line_MHz": 40.7}, "Ba3": {"Vzz_1e21_V_per_m2": -9.68, "asymmetry": 0.92, "isotope": "137Ba", "quadrupole_coupling_size_MHz": 55.3, "highest_NQR_line_MHz": 31.2}, "Ba4": {"Vzz_1e21_V_per_m2": -10.4, "asymmetry": 0.59, "isotope": "137Ba", "quadrupole_coupling_size_MHz": 59.3, "highest_NQR_line_MHz": 31.3}, "B1": {"Vzz_1e21_V_per_m2": 2.57, "asymmetry": 0.12, "isotope": "11B", "quadrupole_coupling_size_MHz": 2.52, "highest_NQR_line_MHz": 1.26}, "B2": {"Vzz_1e21_V_per_m2": 2.64, "asymmetry": 0.03, "isotope": "11B", "quadrupole_coupling_size_MHz": 2.59, "highest_NQR_line_MHz": 1.29}, "O1": {"Vzz_1e21_V_per_m2": -5.94, "asymmetry": 0.47, "isotope": "17O", "quadrupole_coupling_size_MHz": 3.68, "highest_NQR_line_MHz": 1.06}, "O2": {"Vzz_1e21_V_per_m2": -5.33, "asymmetry": 0.65, "isotope": "17O", "quadrupole_coupling_size_MHz": 3.3, "highest_NQR_line_MHz": 0.924}, "O3": {"Vzz_1e21_V_per_m2": -5.82, "asymmetry": 0.63, "isotope": "17O", "quadrupole_coupling_size_MHz": 3.6, "highest_NQR_line_MHz": 1.01}, "O4": {"Vzz_1e21_V_per_m2": -5.56, "asymmetry": 0.64, "isotope": "17O", "quadrupole_coupling_size_MHz": 3.44, "highest_NQR_line_MHz": 0.966}, "O5": {"Vzz_1e21_V_per_m2": -6.09, "asymmetry": 0.42, "isotope": "17O", "quadrupole_coupling_size_MHz": 3.77, "highest_NQR_line_MHz": 1.09}, "Cl": {"Vzz_1e21_V_per_m2": -1.31, "asymmetry": 0.89, "Vzz_axis": "along a", "isotope": "35Cl", "quadrupole_coupling_size_MHz": 2.58, "highest_NQR_line_MHz": 1.45}}}, "ground_state": {"method": "r²SCAN", "program": "dft", "energy_above_hull_meV_per_atom": 0, "magnetic_order": "none"}, "notes_on_the_results": {"notes": ["By Löwdin's projections, Cl's p orbital along the axis of Vzz holds 1.82 electrons, and the two across it 1.81 each on average. These counts move charge from anions to cations, so they compare only between sites with like neighbours, and to about 0.03 electron. In our tests an imbalance of under 0.2 electron followed the gradient poorly.", "Where the asymmetry is near 1, Vzz's sign and axis say little."]}, "run_times": {"this_property": ["r²SCAN single point with electric field gradients (36 atoms, 72 k-points): 26 s on 16 vCPUs (AMD EPYC).", "r²SCAN single point (36 atoms, 72 k-points): 29 s on 16 vCPUs (AMD EPYC).", "Together these used 15 vCPU-minutes."]}}